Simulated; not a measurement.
{"formula": "Sn4SbTe7", "space_group": "P-3m1", "property": "Mössbauer parameters", "of": {"nucleus": "119Sn"}, "method": {"name": "r²SCAN+rVV10", "program": "dft", "known_error": "In our tests its isomer shifts missed 27 measured ones by 0.12 mm/s on average, and its splittings were typically a quarter off, and too large for tin(II)."}, "notes": ["The parameters are for atoms at rest. Velocities are for the γ ray of 23.87 keV. The splitting has the sign of eQVzz, for the excited level's tabulated quadrupole moment Q of −132 mb (Stone, IAEA, INDC(NDS)-0833, 2021). A site's number counts its element's sites in the structure's order.", "The isomer shift is against CaSnO₃ or SnO₂, from the density at the nucleus by a straight line that is fitted to the measured shifts of 27 sites. How well it ranks similar crystals hasn't been tested.", "Spin–orbit coupling is left out, which can move the gradients at and beside Sn, Sb and Te. In our tests it moved some heavy elements' by next to nothing, and Bi's in Bi₂Se₃ by over half."], "values": {"sites": {"Sn1": {"isomer_shift_mm_per_s": 2.95, "quadrupole_splitting_mm_per_s": 0.09, "Vzz_1e21_V_per_m2": -1.04, "asymmetry": 0, "Vzz_axis": "along c"}, "Sn2": {"isomer_shift_mm_per_s": 2.57, "quadrupole_splitting_mm_per_s": -0.02, "Vzz_1e21_V_per_m2": 0.28, "asymmetry": 0, "Vzz_axis": "along c"}}, "mean_isomer_shift_mm_per_s": 2.76}, "structure": {"cell": {"a": 4.264, "c": 24.431}, "sites": [["Sn", "2d", "1/3", "2/3", 0.1653], ["Sn", "2d", "1/3", "2/3", 0.4207], ["Sb", "1a", 0, 0, 0], ["Te", "1b", 0, 0, 0.5], ["Te", "2c", 0, 0, 0.2318], ["Te", "2d", "1/3", "2/3", 0.6467], ["Te", "2d", "1/3", "2/3", 0.9248]], "relaxed_in": "r²SCAN+rVV10", "starting_structure": "a calculated one from the Alexandria database"}, "ground_state": {"method": "r²SCAN+rVV10", "program": "dft", "energy_above_hull_meV_per_atom": 5, "magnetic_order": "none"}, "notes_on_the_results": {"notes": ["At Sn1, a coarser mesh of k-points changes the quadrupole splitting by 0.01 mm/s.", "By Löwdin's projections, Sn1's valence shell holds 1.75 s and 2.13 p electrons, of which the p orbital along the axis of Vzz holds 0.74 electrons, and the two across it 0.70 each on average; Sn2's valence shell holds 1.64 s and 2.20 p electrons, of which the p orbital along the axis of Vzz holds 0.74 electrons, and the two across it 0.73 each on average. These counts move charge from anions to cations, so they compare only between sites with like neighbours, and to about 0.03 electron. In our tests an imbalance of under 0.2 electron followed the gradient poorly. In a few test crystals an s electron was worth about +3.6 mm/s of shift, and a p electron −0.4."]}, "run_times": {"this_property": ["r²SCAN+rVV10 single point with electric field gradients, 2 runs (12 atoms): 14 s (288 k-points) and 18 s (576 k-points) on 16 vCPUs (AMD EPYC).", "r²SCAN+rVV10 single point (12 atoms, 288 k-points): 21 s on 16 vCPUs (AMD EPYC).", "Together these used 14 vCPU-minutes."]}}